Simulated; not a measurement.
{"title": "Infrared bands before and after a step. H₂O(g) → OH* + H*, at neighbouring atoms of two dimers in one row (bare Si and bare Ge) on Si(001)-2×1", "sort": "dissociative adsorption", "process": "epitaxy on Si from the vapour, or its doping, pretreatment or contamination", "equation": "H₂O(g) → OH* + H*", "surface": "Si(001)-2×1: rows of dimers, eight to a cell. It is clean. The site is neighbouring atoms of two dimers in one row (Si and Ge), which are bare. In the equation, * marks a group on the surface.", "molecules": ["water"], "series": [{"series": "dissociative adsorption, as the reaction changes (crystal: Si; face: (001)-2×1; cover of the other sites: none; at neighbouring atoms of two dimers in one row (bare Si and bare Ge))", "what_changes": "the reaction", "here": "H₂O(g) → OH* + H*"}, {"series": "dissociative adsorption, as the site's atoms change (reaction: H₂O(g) → OH* + H*; crystal: Si; face: (001)-2×1; cover of the other sites: none; site: neighbouring atoms of two dimers in one row)", "what_changes": "the site's atoms", "here": "at neighbouring atoms of two dimers in one row (bare Si and bare Ge)"}, {"series": "dissociative adsorption, as the site changes (reaction: H₂O(g) → OH* + H*; crystal: Si; face: (001)-2×1; cover of the other sites: none; site's atoms: Si and Ge)", "what_changes": "the site", "here": "at neighbouring atoms of two dimers in one row (bare Si and bare Ge)"}], "method": {"structures": "The slab has 7 atomic layers, and was built at the bulk's r²SCAN+rVV10 lattice constants. Its lowest two layers are held, as is the underside's ending of H. The top's reconstruction and cover were chosen, and weren't tested against others. A learned potential (or in a few steps a rule) proposed the step's product, and r²SCAN+rVV10 in our DFT code relaxed it and the surface before the step. Lower forms may exist. The periodic cell is 15.37 by 15.37 Å at 90°, with about 10 Å of vacuum along z. For this record each method relaxed all but the 64 held atoms again, in that same cell, by our quasi-Newton optimiser on VASP's forces, to 0.015 eV/Å unless a doubt says otherwise.", "dft": "Plane-wave PAW DFT in VASP 6.6.1, with a cutoff of 520 eV, the single k-point (0.25, 0.25), Gaussian smearing of 0.02 eV, a dipole correction, and no spin unless a note says so. A value is r²SCAN+rVV10's unless it names another method.", "vibrations": "Each method's force constants are from central differences of its forces, at ±0.03 Å, or ±0.015 Å for an H on C, N, O, F or another H. Only the atoms whose positions are listed move: the added and the reacting groups, some other groups whose bond to H the step stretches, shortens or turns, and some of the atoms that hold them. The others are held in place, and atoms that a translation of the slab relates share their constants.", "bands": "A band gathers nearby modes with one assignment, and gives their summed intensity and their mean wavenumber, weighted by the intensities of r²SCAN+rVV10's modes. Another method's modes, and those with every moving H replaced by D, are matched by overlap, and left out where that is poor. Modes under 300 cm⁻¹ aren't given, nor the slab's own, nor most that are dark because like groups move out of phase. A band's coupling is the kinetic energy that the held neighbours would have as free masses, as a share of its own. It's stated from 4%, where the band is less sure, and the band is left out from 8%, or from 30% for a ligand's own motion. Some that are given still lie among the slab's own phonons, and would mix with them.", "assignments": "Our code makes the assignments, by each bond's share of the potential energy and the bends' kinetic energies. Shares are rough for bends, and for bonds in a ring or a bridge, so a name with a share under half is unsure too. “On” lists a group's bonded neighbours, and a dash says nothing of a bond's order. A force constant is the Cartesian one between the bond's two atoms, along the bond, and not a valence one.", "intensities": "An intensity is the usual double-harmonic one, per mole of cells, for only the named directions of the field. The normal one is from the slope of the whole cell's dipole, so it includes the slab's screening, and is that for a field in the vacuum. That slope is found from the forces in fields of ±0.1 V/Å. No in-plane one is given for a structure with spin, a gap under 0.5 eV or Born charges that failed our checks, where a band that looks weak may be strong for a field along the surface.", "anharmonicity": "“With anharmonicity” is an estimate for stretches of H, which takes each bond as a Morse oscillator whose exponent is from DFT's forces at ±0.06 Å, with one exponent for all of a carbon's H. It's rough for hydrogen-bonded groups."}, "known_errors": ["Against 31 measured bands of groups on semiconductors, r²SCAN+rVV10's wavenumbers (with anharmonicity for stretches of H, and otherwise harmonic) are a median 0.6% off, or 12 cm⁻¹, with 12 too high. 30 are within 6%, and the worst is 7% off. Of 23 differences of 20 cm⁻¹ or more between like bands, 23 have the right sign, and their median error is 30%. That passed our marks, which were a median of 2.5%, nine in ten within 6%, four signs in five, and differences to 50%.", "Intensities weren't checked on surfaces. In 21 measured bands of 8 small gases, r²SCAN+rVV10's are a median 18% off, and lie between 0.7 and 1.6 times the measured ones, which are themselves unsure by 10 to 20%.", "On 10 structures, letting one more shell of atoms move moved the bands above 1200 cm⁻¹ by a median of under 0.1% (at most 0.9%), and moved or split the lower ones by a median 0.7% (at most 7.4%). The former's intensities of over 10 km/mol changed by a median of under 1% (at most 87%).", "On 10 structures, a cutoff of 800 eV with finer grids (or on a metal a finer k-mesh and semicore shells) moved the bands above 1200 cm⁻¹ by a median 0.4% (at most 0.9%), and moved or split the lower ones by a median 0.2% (at most 2.1%). The former's intensities of over 10 km/mol changed by a median 3% (at most 25%).", "Wavenumbers are unscaled, and are for this one structure at rest, with its periodic images moving in phase. Overtones, Fermi resonances, line widths, temperature, other conformers and sites, and coupling to groups that are held are all left out."], "after_the_step": {"moving_atoms": "GeSiH₂O", "modes_given": "6 of 15", "bands": [{"assignment": "O–H stretch of OH on Si", "at": "O145", "modes": 1, "harmonic_per_cm": {"r²SCAN+rVV10": 3793, "rev-vdW-DF2": 3658, "PBEsol": 3680}, "with_anharmonicity_per_cm": 3603, "harmonic_with_D_per_cm": 2761, "normal_intensity_km_per_mol": {"r²SCAN+rVV10": 16, "rev-vdW-DF2": 13, "PBEsol": 13}, "bond_Å": {"r²SCAN+rVV10": 0.962, "rev-vdW-DF2": 0.973, "PBEsol": 0.974}, "force_constant_eV_per_Å2": 49.4}, {"assignment": "Ge–H stretch of GeH on three Si", "at": "Ge15", "modes": 1, "harmonic_per_cm": {"r²SCAN+rVV10": 2091, "rev-vdW-DF2": 2000, "PBEsol": 2030}, "with_anharmonicity_per_cm": 2011, "harmonic_with_D_per_cm": 1488, "normal_intensity_km_per_mol": {"r²SCAN+rVV10": 21, "rev-vdW-DF2": 20, "PBEsol": 16}, "bond_Å": {"r²SCAN+rVV10": 1.535, "rev-vdW-DF2": 1.55, "PBEsol": 1.543}, "force_constant_eV_per_Å2": 15.4}, {"assignment": "Si–O stretch of OH on Si", "at": "O145", "share_percent": 51, "mixed_with": "bend of OH on Si (27%); motion of the slab's own bonds (22%)", "modes": 1, "harmonic_per_cm": {"r²SCAN+rVV10": 888, "rev-vdW-DF2": 857, "PBEsol": 861}, "normal_intensity_km_per_mol": {"r²SCAN+rVV10": 1.3, "rev-vdW-DF2": 6.7, "PBEsol": 1.4}, "bond_Å": {"r²SCAN+rVV10": 1.655, "rev-vdW-DF2": 1.674, "PBEsol": 1.666}, "force_constant_eV_per_Å2": 24.8}, {"assignment": "Si–O stretch of OH on Si", "at": "O145", "share_percent": 47, "mixed_with": "bend of OH on Si (39%)", "modes": 1, "harmonic_per_cm": {"r²SCAN+rVV10": 805, "rev-vdW-DF2": 776, "PBEsol": 782}, "normal_intensity_km_per_mol": {"r²SCAN+rVV10": 87, "rev-vdW-DF2": 74, "PBEsol": 86}, "bond_Å": {"r²SCAN+rVV10": 1.655, "rev-vdW-DF2": 1.674, "PBEsol": 1.666}, "force_constant_eV_per_Å2": 24.8}, {"assignment": "bend of GeH on three Si", "at": "Ge15", "modes": 2, "harmonic_per_cm": {"r²SCAN+rVV10": 569, "rev-vdW-DF2": 540, "PBEsol": 541}, "harmonic_with_D_per_cm": 405, "normal_intensity_km_per_mol": {"r²SCAN+rVV10": 0.1, "rev-vdW-DF2": 0.1, "PBEsol": 0.0}}], "agreement": "rev-vdW-DF2's wavenumbers lie a mean 4.0% below r²SCAN+rVV10's, and it agrees on the order of 1 of 1 pair of bands 20 to 200 cm⁻¹ apart. PBEsol's wavenumbers lie a mean 3.3% below r²SCAN+rVV10's, and it agrees on the order of 1 of 1 pair of bands 20 to 200 cm⁻¹ apart.", "positions_Å": "Si11 8.34 7.66 13.73; Ge15 8.42 11.53 13.78; O145 7.70 7.74 15.26; H146 7.86 11.57 15.21; H147 7.70 6.92 15.77"}, "difference_spectrum": {"about": "r²SCAN+rVV10's harmonic spectrum of the moving groups alone, after the step less before, for a field along the normal, with Gaussian lines 20 cm⁻¹ wide at half height. These are its largest peaks above 950 cm⁻¹ that come from the bands given, each as the km/mol of one line of the same height. A band that only shifts makes a loss beside a gain, though one of the two can be too low or too weak to be listed. Gases aren't included. Nor are any groups that were held, whose intensities can change by as much or more, as an adsorbate screens or turns them.", "peaks": [{"per_cm": 3793, "gain": 16, "mostly": "O–H stretch of OH on Si"}, {"per_cm": 2091, "gain": 21, "mostly": "Ge–H stretch of GeH on three Si"}]}, "notes": ["The runs after the step had spin. They started from the moments of our DFT code's search for the lowest electronic state, and r²SCAN+rVV10's held the total moment at 0 μB. No other state was tried in VASP.", "No bands were calculated before the step, where the reacting site has only bare atoms.", "Each run's warm-up is at the atoms' fixed density, where VASP warns that the stress and forces aren't correct. Those forces aren't used."], "run_times": ["r²SCAN+rVV10 relaxation in VASP, after a rough warm-up in PBEsol (147 atoms): 2,328 s on 32 vCPUs (AMD EPYC).", "r²SCAN+rVV10 force constants and dipole derivatives by finite differences in VASP, after a rough warm-up in PBEsol, 2 runs (147 atoms): 5,477 to 34,667 s each on 32 vCPUs (AMD EPYC).", "r²SCAN+rVV10 forces in two fields along the normal in VASP, after a rough warm-up in PBEsol (147 atoms): 2,437 s on 32 vCPUs (AMD EPYC).", "rev-vdW-DF2 relaxation in VASP, after a rough warm-up in PBEsol (147 atoms): 1,812 s on 32 vCPUs (AMD EPYC).", "rev-vdW-DF2 force constants and dipole derivatives by finite differences in VASP, after a rough warm-up in PBEsol (147 atoms): 10,369 s on 32 vCPUs (AMD EPYC).", "rev-vdW-DF2 forces in two fields along the normal in VASP, after a rough warm-up in PBEsol (147 atoms): 2,105 s on 32 vCPUs (AMD EPYC).", "PBEsol relaxation in VASP, after a rough warm-up in PBEsol (147 atoms): 1,346 s on 32 vCPUs (Intel Xeon).", "PBEsol force constants and dipole derivatives by finite differences in VASP, after a rough warm-up in PBEsol (147 atoms): 6,720 s on 32 vCPUs (AMD EPYC).", "PBEsol forces in two fields along the normal in VASP, after a rough warm-up in PBEsol (147 atoms): 1,128 s on 32 vCPUs (Intel Xeon)."]}